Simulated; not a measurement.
{"formula": "ZnTe", "space_group": "Pmmn", "property": "Bader charges", "method": {"name": "r²SCAN+rVV10, with Bader's analysis of the density", "program": "our DFT code", "known_error": "In our tests on over 100 crystals, our DFT code's and VASP's mean charges of an element differed by 0.01 e in the median, and by about 0.3 e at most, in perchlorates, where our DFT code's match a calculation with all the electrons."}, "notes": ["Sites are numbered by element in the order of the structure's list, and are given only where an element's atoms differ by 0.05 e or more.", "A Bader charge is not an oxidation state: in a salt it's usually smaller, and in an alloy it also counts how the atoms share the space.", "Our own script averages the atoms' charges, and gives any maximum of the density on a bond between two like atoms of a non-metal or metalloid to those atoms.", "The values leave out spin–orbit coupling.", "The remaining notes are on the crystal's structure and ground state.", "The gap in r²SCAN+rVV10 is typically 20 to 30% too narrow, by our tests.", "With spin–orbit coupling a gap in r²SCAN+rVV10 is usually too narrow, so it needn't be nearer the real one than the gap without."], "structure": {"origin_choice": 2, "cell": {"a": 4.28, "b": 13.344, "c": 6.295}, "sites": [["Zn", "2a", 0.25, 0.25, 0.058], ["Zn", "4e", 0.25, 0.6069, 0.458], ["Te", "2b", 0.25, 0.75, 0.1785], ["Te", "4e", 0.25, 0.0889, 0.3031]], "relaxed_in": "r²SCAN+rVV10", "starting_structure": "a calculated one from the Alexandria database"}, "values": {"mean_charges_e": {"Zn": 0.6, "Te": -0.6}, "charges_of_unlike_sites_e": {"Te1": -0.56, "Te2": -0.63}, "mean_basin_volumes_Å3": {"Zn": 17.1, "Te": 42.7}}, "ground_state": {"method": "r²SCAN+rVV10", "program": "our DFT code", "energy_above_hull_meV_per_atom": 108, "magnetic_order": "none"}, "notes_on_the_results": {"notes": ["The remaining notes are on the crystal's structure and ground state.", "The crystal lies 108 meV per atom above another structure of this formula, a measured one (COD 1540181) in space group F-43m."]}, "run_times": {"this_property": ["Our DFT code, r²SCAN+rVV10 single point with Bader charges (12 atoms, 112 k-points): 40 s on 4 vCPUs (AMD EPYC)."]}}